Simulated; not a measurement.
{"formula": "ZrTa2Ru", "space_group": "Immm", "property": "orbital make-up of the electronic states", "method": {"name": "r²SCAN, with Löwdin's projections of the states", "program": "our DFT code", "known_error": "In our tests on 61 crystals, our DFT code and VASP agreed within 0.05 eV on a centre and 1 point on a share nine times in ten, but another choice of orbitals often changes a share by 10 to 60% of itself, and typically moves a centre by 0.1 eV, or by 0.3 for an early metal's d and 0.7 for a metal's p."}, "notes": ["Our DFT code projects the states on free atoms' orbitals, made orthogonal by Löwdin's method, and our own script averages over energy, so counts and shares are approximate.", "A shell's centre is the mean energy of the middle 80% of its filled states, over all its element's atoms, and its marks are the means around their 10% and 90% points. Its count includes its share of the bonds, so a formally empty shell has one too.", "Energies are from the Fermi level, and states are counted down to −12 eV, or −17 for Zr 4d and Ta 5d. A shell may have gaps between its marks, so its centre is a mean and needn't be a level. Weight in a distant band can pull a mark far out, and the centre too.", "Densities of states are of both spins, and are converged to about 5%, except beside narrow peaks and in dips. Those at the Fermi level are averaged over about 0.1 eV, so beside a steep edge they take in its tail.", "The rest of the states lies in shells that aren't named, such as most elements' outer s, or in no orbital, as between the atoms. Most metals' empty p shells aren't projected on, so their neighbours' counts and shares take in part of that weight.", "These states are calculated without spin–orbit coupling, which would split Ta 5d."], "structure": {"cell": {"a": 3.244, "b": 4.536, "c": 9.638}, "sites": [["Zr", "2a", 0, 0, 0], ["Ta", "4j", 0.5, 0, 0.2622], ["Ru", "2c", 0.5, 0.5, 0]], "relaxed_in": "r²SCAN", "starting_structure": "a calculated one from the Alexandria database"}, "values": {"filled_shells": {"Zr 4d": {"electrons_per_atom": 3.0, "centre_eV": -2.48, "lower_mark_eV": -4.4, "upper_mark_eV": -0.7}, "Ta 5d": {"electrons_per_atom": 4.0, "centre_eV": -2.11, "lower_mark_eV": -4.1, "upper_mark_eV": -0.5}, "Ru 4d": {"electrons_per_atom": 7.3, "centre_eV": -2.89, "lower_mark_eV": -4.2, "upper_mark_eV": -1.5}}, "states_at_the_fermi_level_per_eV_per_atom": 0.48, "mean_states_per_eV_per_atom_in_ranges_from_the_fermi_level": {"−1.5 to 0 eV": 0.88, "−0.3 to 0 eV": 0.53, "0 to 0.3 eV": 0.5, "0 to 1.5 eV": 0.82}, "shares_at_the_fermi_level_percent": {"Ta 5d": 49, "Zr 4d": 21, "Ru 4d": 11, "the rest": 19}, "states_at_the_fermi_level_per_eV_per_atom_of_its_element": {"Zr 4d": 0.41, "Ta 5d": 0.47, "Ru 4d": 0.2}}, "ground_state": {"method": "r²SCAN", "program": "our DFT code", "energy_above_hull_meV_per_atom": 68, "magnetic_order": "none"}, "notes_on_the_results": {"notes": ["Within 1.5 eV of the Fermi level the density of states, per eV and atom and averaged over about 0.1 eV, is highest (1.35) at +1.15 eV. Within 1.5 eV of the Fermi level it is lowest (0.44) at +0.55 eV."]}, "run_times": {"this_property": ["Our DFT code, r²SCAN single point with density of states (4 atoms, 12×12×12 k-mesh, 21×21×21 k-mesh for the density of states): 19 s on 16 vCPUs (AMD EPYC)."]}}